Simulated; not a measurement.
{"formula": "Rb2MnS2", "space_group": "Ibam", "property": "vacancy", "of": {"defect": "Rb vacancy", "charge": 0}, "method": {"name": "r²SCAN+rVV10 supercell, relaxed in a fixed cell", "program": "dft", "known_error": "In 25 pure metals the vacancy's energy was 0.3 eV from the measured one on average and up to 1.1 eV off, and five vacancies other than O's in compounds with a gap were 0.2 to 1.1 eV too low; no alloy or metallic compound was checked, and of magnetic compounds only two oxides, whose O vacancies were 0.3 and 0.9 eV too high."}, "notes": ["It is in an antiferromagnetic supercell of 60 atoms that repeats every 12.4 Å.", "In the compound the chemical potential of Rb is at most its element's, and wherever it is lower, the vacancy costs less by as much.", "Only the neutral defect was calculated, though in a crystal with a gap a charged one may cost less.", "The remaining notes are on the crystal's structure and ground state.", "Without a U, the gap in r²SCAN+rVV10 of a compound with moments on an open d shell can be several times too narrow.", "r²SCAN+rVV10 can choose the wrong magnetic order, or give one to a crystal that really has none."], "values": {"formation_energy_with_its_atom_put_in_its_element_eV": 2.78, "the_same_with_no_atom_moved_eV": 3.12, "element_as": "bcc Rb (space group Im-3m)", "change_of_net_moment_muB": null}, "structure": {"cell": {"a": 7.072, "b": 13.127, "c": 6.184}, "sites": [["Rb", "8j", 0.1561, 0.3516, 0], ["Mn", "4a", 0, 0, 0.25], ["S", "8j", 0.1856, 0.0997, 0]], "relaxed_in": "r²SCAN+rVV10", "starting_structure": "a measured one from the Crystallography Open Database"}, "ground_state": {"method": "r²SCAN+rVV10", "program": "dft", "energy_above_hull_meV_per_atom": 0, "magnetic_order": "antiferromagnetic"}, "notes_on_the_results": {"notes": ["Relaxing moves the nearest atoms: 6 S by between 0.01 Å inwards and 0.25 Å outwards; 2 Mn by 0.06 Å inwards; 2 Rb by 0.43 Å inwards.", "It has no net moment in this cell, where both spins share an odd number of electrons equally, though a lone vacancy would have at least one unpaired. The crystal's gap in r²SCAN+rVV10 is 2.64 eV, and the vacancy leaves 1.0 empty states about 0.1 eV above the valence band.", "A learned potential (PET-OMat) gave DFT its first guess, and found no other low minimum by pushing the atoms around this vacancy. From the undistorted crystal, DFT reached the same energy."]}, "run_times": {"this_property": ["The learned potential PET-OMat, relaxations of a supercell with a vacancy (59 atoms, 1 defect position): 33 s on 16 vCPUs (AMD EPYC).", "r²SCAN+rVV10 relaxation in a fixed cell, 3 runs (4 k-points, spin-polarised): from 48 s to 68 s (both of those: 59 atoms, 5 steps) on 16 vCPUs (AMD EPYC), summing to 2.9 min.", "r²SCAN+rVV10 single point, 4 runs (59 atoms, spin-polarised): from 23 s (4 k-points) to 81 s (12 k-points) on 16 vCPUs (AMD EPYC), summing to 2.8 min.", "r²SCAN+rVV10 single point, 2 runs (10 atoms, spin-polarised): 12 s (24 k-points) and 18 s (72 k-points) on 4 vCPUs (AMD EPYC).", "Together these used 1.7 vCPU-hours.", "Its runs, timed or not, include those on the perfect crystal, but not any shared ones behind its element's energy."]}}